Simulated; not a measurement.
{"formula": "MgPd4Sb2", "space_group": "P4/mmm", "property": "Bader charges", "method": {"name": "r²SCAN, with Bader's analysis of the density", "program": "our DFT code", "known_error": "In our tests on over 100 crystals, our DFT code's and VASP's mean charges of an element differed by 0.01 e in the median, and by about 0.3 e at most, in perchlorates, where our DFT code's match a calculation with all the electrons."}, "notes": ["A Bader charge is not an oxidation state: in a salt it's usually smaller, and in an alloy it also counts how the atoms share the space.", "Our own script averages the atoms' charges, and gives any maximum of the density on a bond between two like atoms of a non-metal or metalloid to those atoms.", "Electrons between the atoms, as in an electride, count as an atom's unless the density has a maximum there.", "The values leave out spin–orbit coupling."], "values": {"mean_charges_e": {"Mg": 1.62, "Pd": -0.54, "Sb": 0.26}, "mean_basin_volumes_Å3": {"Mg": 5.4, "Pd": 20.3, "Sb": 20.4}}, "structure": {"cell": {"a": 4.476, "c": 6.354}, "sites": [["Mg", "1a", 0, 0, 0], ["Pd", "4i", 0, 0.5, 0.2525], ["Sb", "1b", 0, 0, 0.5], ["Sb", "1c", 0.5, 0.5, 0]], "relaxed_in": "r²SCAN", "starting_structure": "a calculated one from the Alexandria database"}, "ground_state": {"method": "r²SCAN", "program": "our DFT code", "energy_above_hull_meV_per_atom": 81, "magnetic_order": "none"}, "run_times": {"this_property": ["Our DFT code, r²SCAN single point with Bader charges (7 atoms, 720 k-points): 19 s on 4 vCPUs (AMD EPYC)."]}}